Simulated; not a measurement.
{"formula": "Pd7Al2Sn", "space_group": "I4/mmm", "property": "electric field gradients and quadrupole couplings", "method": {"name": "r²SCAN", "program": "our DFT code", "known_error": "In our tests on 74 crystals, 83 quadrupole couplings of various elements lay typically 10% from the measured ones, and within 25% four times in five, though small ones can be far off."}, "notes": ["The gradients are for atoms at rest. Vzz is the tensor's principal value of largest size. A coupling is the size of eQVzz/h, for the isotope's tabulated quadrupole moment Q (Stone, IAEA, INDC(NDS)-0833, 2021). A site's number counts its element's sites in the structure's order.", "Spin–orbit coupling is left out, which can move the gradients at and beside Sn. In our tests it moved some heavy elements' by next to nothing, and Bi's in Bi₂Se₃ by over half."], "caution": "Some of these results are doubtful; see the notes after them.", "structure": {"cell": {"a": 4.059, "c": 19.473}, "sites": [["Pd", "2a", 0, 0, 0], ["Pd", "4d", 0, 0.5, 0.25], ["Pd", "8g", 0, 0.5, 0.1007], ["Al", "4e", 0, 0, 0.175], ["Sn", "2b", 0, 0, 0.5]], "relaxed_in": "r²SCAN", "starting_structure": "a calculated one from the Alexandria database"}, "values": {"sites": {"Pd1": {"Vzz_1e21_V_per_m2": -7.35, "asymmetry": 0.0, "isotope": "105Pd", "quadrupole_coupling_size_MHz": 117, "highest_NQR_line_MHz": 35.2}, "Pd2": {"Vzz_1e21_V_per_m2": -0.14, "asymmetry": 0.0, "isotope": "105Pd", "quadrupole_coupling_size_MHz": 2.2, "highest_NQR_line_MHz": 0.661}, "Pd3": {"Vzz_1e21_V_per_m2": -4.36, "asymmetry": 0.15, "isotope": "105Pd", "quadrupole_coupling_size_MHz": 69.6, "highest_NQR_line_MHz": 20.8}, "Al": {"Vzz_1e21_V_per_m2": -0.09, "asymmetry": 0.0, "Vzz_axis": "along c", "isotope": "27Al", "quadrupole_coupling_size_MHz": 0.324, "highest_NQR_line_MHz": 0.097}, "Sn": {"Vzz_1e21_V_per_m2": -2.6, "asymmetry": 0.0}}}, "ground_state": {"method": "r²SCAN", "program": "our DFT code", "energy_above_hull_meV_per_atom": 92, "magnetic_order": "none"}, "notes_on_the_results": {"notes": ["By Löwdin's projections, Al's p orbital along the axis of Vzz holds 0.73 electrons, and the two across it 0.70 each on average. These counts move charge from anions to cations, so they compare only between sites with like neighbours, and to about 0.03 electron. In our tests an imbalance of under 0.2 electron followed the gradient poorly.", "The gradient at Pd1, Pd2 and Pd3 is what is left of large parts that cancel. In our repeats of gradients over 0.3 × 10²¹ V/m² that passed our other checks, our DFT code's and VASP's sizes differed by over a quarter at 3 of 36 sites of Pd and 12 of 55 of Pt.", "At Pd1, Pd2, Pd3 and Sn, a coarser mesh of k-points may change the gradient by up to a quarter, or by 0.04 × 10²¹ V/m² where it is small."]}, "run_times": {"this_property": ["Our DFT code, r²SCAN single point with electric field gradients (10 atoms, 2,352 k-points): 27 s on 16 vCPUs (Intel Xeon).", "Our DFT code, r²SCAN single point with electric field gradients (10 atoms, 1,152 k-points): 17 s on 4 vCPUs (AMD EPYC).", "Our DFT code, r²SCAN single point (10 atoms, 576 k-points): 12 s on 4 vCPUs (AMD EPYC).", "Together these used 9.1 vCPU-minutes."]}}